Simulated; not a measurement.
{"formula": "La2CoGa", "space_group": "P2_1/m", "property": "magnetic ground state among collinear orders", "method": {"name": "r²SCAN", "program": "dft", "known_error": "On metals of V to Ni other than oxides and halides in our tests, it told rightly whether a magnet has a net moment or is an antiferromagnet in 82 of 96, made strong magnets' net moments 14% too large on average, and gave moments to 13 of 22 that have no magnetic order. Its competing phases and elements may have used any of our builds. Put on one zero, their energies agreed within 0.13 meV per atom in nine of ten, but about one magnetic run in fifty ended in another state."}, "notes": ["The moments are spins alone, and a site's is that within a sphere whose radius is about 0.4 of its atom's shortest bond.", "A label such as La1 counts that element's sites, in the structure's order.", "r²SCAN puts the magnetic metals Cr, Fe and Co too low in energy beside many of their compounds, so one that has been made can seem unstable, most of all where that element is among its competing phases.", "Plain r²SCAN's moments in the antiferromagnetic metals that we tested were about right where the measured ones are large, but 1 to 2 μB too high where those are about 2 μB or less. Plain r²SCAN also gives moments, small or large, to many metals that have no magnetic order."], "caution": "Some of these results are doubtful; see the notes after them.", "values": {"magnetic_order": "antiferromagnetic", "kind_of_order_is_decided_in_this_method": true, "net_moment_μB_per_formula_unit": 0.0, "site_moments_μB": {"La1": [0.13, -0.13], "La2": [0.06, -0.06], "Co": [1.39, -1.39]}, "list_of_orders": [{"order": "spins opposed in all of the Co–Co pairs at 3.83 Å, half at 4.87 Å, half at 5.26 Å and all at 6.15 Å", "energy_meV_per_magnetic_atom": -31}, {"order": "the ground state's order (spins opposed in none of the Co–Co pairs at 3.83 Å, all at 4.87 Å, none at 5.26 Å and all at 6.15 Å)", "energy_meV_per_magnetic_atom": -21}, {"order": "spins opposed in all of the Co–Co pairs at 3.83 Å, half at 4.87 Å, half at 5.26 Å and none at 6.15 Å", "energy_meV_per_magnetic_atom": -18.3}, {"order": "parallel spins", "energy_meV_per_magnetic_atom": 0}]}, "structure": {"cell": {"a": 6.252, "b": 3.753, "c": 9.106, "beta": 107.93}, "sites": [["La", "2e", 0.2044, 0.25, 0.4113], ["La", "2e", 0.7281, 0.25, 0.9427], ["Co", "2e", 0.1167, 0.25, 0.7903], ["Ga", "2e", 0.6681, 0.25, 0.2828]], "relaxed_in": "r²SCAN", "starting_structure": "a guess, made by putting other elements into a known structure and scaling its cell"}, "ground_state": {"method": "r²SCAN", "program": "dft", "energy_above_hull_meV_per_atom": 138}, "notes_on_the_results": {"notes": ["By their coarse meshes of k-points, the list's energies can be several meV off.", "Spins are parallel out to 3.75 Å, and opposed in all of the Co–Co pairs at 4.87 Å and in none at 5.37 Å. The spins form (1 0 −1) layers 2.0 to 3.8 Å apart, two up and two down.", "This is the lowest state found from 18 collinear starts. The list's distances and energies, per Co, are from rougher runs with fewer k-points, on one structure close to the final one. With the two compared states relaxed and with the full k-points, this state lies 14.3 meV per Co below parallel spins. The order that is lowest in the list ends 1.2 meV per Co above this one. The list leaves out further states, from +11.8 up.", "By our own fit to the orders' energies, the Co–Co pairs at 3.83 Å favour opposed spins, yet this order has them parallel. So a non-collinear order, which this search leaves out, may be lower."]}}